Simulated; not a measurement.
{"formula": "Fe2CoNiN", "space_group": "P4/mmm", "property": "optical response and colour of a metal", "method": {"name": "r²SCAN", "program": "dft", "known_error": "In our tests on 21 metals, its reflectance near 633 nm missed the measured one by 4 percentage points in the median, but by 19 to 28 in copper, TiN and AuAl₂, and in an earlier test by 38 in VN."}, "notes": ["The spectrum is that of independent particles, without local fields or spin–orbit coupling. The free electrons' damping isn't calculated, but taken as 0.1 eV. The transitions between bands are smeared by 0.1 eV, and their lifetimes, which would smooth peaks and dips, are left out.", "A reflectance is a flat surface's at normal incidence, and the colour is that of its mirror reflection in daylight. They and ε are means over polarisations. The film is free-standing and has that mean ε, and the sunlight is AM1.5G. The sphere is far smaller than the wavelength, and a value for a range is a mean over photon energy.", "These are the figures of the magnetic order that is given, and can change much with that order. The plasma energy and colour can be far off if the moments are false.", "The lowest plasmon is taken as the first energy at which ε₁ rises through zero with an ε₂ under 2, or under 5 if that zero is sharp. The strongest peak of energy loss can lie far higher. Over 8 eV ε₁ often grazes zero, so the plasmon can be many eV wide, and another zero could have counted. Its energy hasn't been tested against measurement.", "The remaining notes are on the crystal's structure and ground state.", "r²SCAN can give a metal moments that are too large, or that the real one lacks, and can choose the wrong order."], "values": {"unscreened_plasma_energy_of_free_electrons_eV": 3.76, "polarisation_of_plasmon_and_onset": "none, as they are those of the mean ε", "lowest_plasmon_eV": 12.56, "interband_onset_eV": null, "reflectance_percent": {"450 nm": 43, "550 nm": 47, "633 nm": 51, "650 nm": 52}, "permittivity_at_633_nm": {"ε1": -0.08, "ε2": 17}, "interband_ε2": {"0.5 eV": 37, "0.75 eV": 33, "1 eV": 30, "1.25 eV": 23, "1.5 eV": 24, "2 eV": 17, "3 eV": 13, "5 eV": 9.1}, "plasmonic_quality_−ε1/ε2_at_633_nm": 0.0, "colour_CIELAB": {"L*": 74, "a*": 2, "b*": 4, "C*": 5}, "sunlight_absorbed_by_an_opaque_piece_percent": 47, "daylight_through_a_10_nm_film_percent": 30, "width_of_hyperbolic_range_eV": 0.0, "absorption_of_a_small_sphere_in_water_um2_per_um3": {"400 to 700 nm": 16, "700 to 1350 nm": 5.8}, "mean_interband_ε2_from_800_to_2500_nm": 29}, "structure": {"cell": {"a": 3.804, "c": 3.652}, "sites": [["Fe", "2e", 0, 0.5, 0.5], ["Co", "1a", 0, 0, 0], ["Ni", "1c", 0.5, 0.5, 0], ["N", "1d", 0.5, 0.5, 0.5]], "relaxed_in": "r²SCAN", "starting_structure": "a calculated one from the Alexandria database"}, "ground_state": {"method": "r²SCAN", "program": "dft", "energy_above_hull_meV_per_atom": 103, "magnetic_order": "ferromagnetic"}, "notes_on_the_results": {"notes": ["The mean ε₁ first rises through zero at 0.77 eV, but with an ε₂ of 36 that is too damped to count as a plasmon. The lowest zero that is sharp, or has little loss, is the plasmon at 12.56 eV.", "The mean ε₂ of the transitions between bands is already over 1 at 0.3 eV, the lowest energy that is looked at, so no onset is given. A clear window, in which it stays under 1 just above the plasmon, is looked for only where the plasmon lies under 5 eV.", "At 633 nm, by axis, ε is −0.59 + 18i across c and 0.94 + 15i along c. Depending on the polarisation, it reflects 53% across c and 48% along c, a contrast of 5 points.", "The absorption of a small sphere of it in water has no strong, clear peak between 0.5 and 5 eV, but rises to 57 μm² per μm³ by 5 eV. The sphere's plasmon needs ε₁ near −3.5 and a small ε₂.", "From 1.51 eV to 1.89 eV, ε₁ is negative for one polarisation and positive for another, and that is the widest of several such stretches. But to count as hyperbolic it has to be larger in size than ε₂ in both, and no such range is 0.05 eV wide. Within that stretch it comes nearest at 1.76 eV, where ε is 1.6 + 20i across c and −2.3 + 18i along c."]}, "run_times": {"this_property": ["r²SCAN single point with independent-particle optics (5 atoms, 1,620 k-points, 810-point k-mesh for the optics, 80 bands, k·p interpolation between the k-points, spin-polarised): 68 s on 4 vCPUs (AMD EPYC)."]}}